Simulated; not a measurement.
{"property": "formation energy and charge levels of a defect in a 2D semiconductor or insulator", "host": "monolayer WSe₂ (2H) under 2% biaxial tension", "formula": "WSe2", "defect": "Fe on a site of W", "symbol": "Fe_W", "series": ["Atoms on a site of W, in monolayer WSe₂ under 2% biaxial tension, with what is put in changing", "Fe_W in monolayer WSe₂, with the biaxial strain changing"], "method": "Plane-wave PAW DFT in our DFT code, on a free-standing monolayer that repeats only in its plane, with no symmetry and no vibrations. r²SCAN+rVV10 made 76 rough relaxations in a cell of 48 sites at one k-point, from different sites, remade bonds, random moves and net spins, and from the lowest neutral shapes among 120 relaxations in a learned potential. The search had no starts from the learned potential PET-MAD. In 3,051 other cases its starts gave a neutral form over 0.1 eV (4% of a typical gap) below the other first starts' in 1.0%, and such a form of another defect in 2.4%. That test covered only neutral states. r²SCAN+rVV10 relaxed the lowest few at each charge in the main cell of 108 sites at Γ, and HSE06, which has no dispersion here, relaxed the lowest few of those, and each charge's shape at the next. r²SCAN+rVV10 also tried HSE06's lowest. rev-vdW-DF2 relaxed only r²SCAN+rVV10's lowest, or failing that HSE06's. Each of these three functionals has its own lattice, which is strained and held. Forces were brought under 0.025 eV/Å. The charges from −2 to +2 were tried. The screened hybrid is a single point on HSE06's structure. It is r²SCAN with a share of exact exchange that follows the sheet's calculated screening, from 6% at short range to 100% at long range. Spin–orbit coupling is only in the values that name it, which are single points with any moment along the normal. Each listed charge's lowest state in the main cell was tested by our DFT code's search for lower electronic states. A charged cell is corrected to a lone defect by our own form of the dielectric-slab correction (after Komsa and others, Phys. Rev. X 4, 031044), with r²SCAN+rVV10's static polarisabilities and the far atoms' potentials.", "lab_check_and_known_error": "This kind missed its lab check for levels, sites and ionisation energies, and passed it for the type of doping. The levels were measured by tunnelling in Mo and W dichalcogenides on substrates, while these sheets are free, and are themselves uncertain by 0.1 to 0.35 eV. With spin–orbit shifts added, HSE06's one-electron levels missed 21 measured depths by 0.30 eV on average (14% of the gap, against a mark of 10%), mostly by being shallower, and ordered 87% of clearly different pairs rightly. Its charge transition levels missed 12 by 0.29 eV (15%), the screened hybrid's by 0.27 (14%), and both ordered only 55% rightly. HSE06 had the measured type of doping in 24 of 26 cases, and the site, shape or spin in 10 of 14, some of them measured on thicker crystals, and two hosts' ionisation energies missed by 3% on average. Before doubtful measurements were set aside those were 25 of 29, 10 of 15 and, for three hosts, 6%. No formation energy was checked against a measurement. In r²SCAN+rVV10, and mostly in Mo and W dichalcogenides, a cell about twice as large moved formation energies and levels by 0.02 eV on average (under 1% of the mean energy or gap), though a shallow carrier's can move by 0.2. In that functional VASP repeated 49 formation energies to 0.02 eV on average (0.7% of their mean size), and 99 levels to under 0.01 eV (0.3% of the gap). In 59 cases from across this kind, a search with three times the starts found an HSE06 state that was over 0.1 eV lower (4% of a typical gap) at 10 of 195 charges, by up to 0.85 eV, though at none in a Mo or W dichalcogenide.", "definitions": "A defect counts as named while its guests stay near their sites and no other atom leaves its own by most of a bond. Other defects of the same atoms, such as swaps, weren't searched in full. Charge transition levels are thermodynamic, between the lowest shapes and spins found at each charge, and include the weakly screened energy of charging a sheet in vacuum. Of the band gaps, only the screened hybrid's and G₀W₀'s have that energy too, so a level just beyond another method's edge (a negative depth) can be inside a free sheet's gap. The screened hybrid's depths can be a few tenths of an eV too large, as its gap is mostly wider than G₀W₀'s and lacks spin–orbit coupling. A substrate or a dielectric would narrow the gap, and make donors and acceptors shallower. A carrier spreads over the cell if its mean weight on the outer half of the atoms is over 60% of that on all. A charge that is only such a carrier isn't counted, and a method that doesn't hold a charge has no value for its levels. A defect that is positive at mid-gap acts as a donor, and one that is negative as an acceptor, while a neutral one may still be a deep trap. There two charges are given where a level lies within 0.1 eV, and a neutral defect's spread carrier counts as given up. The screening length is 2π times the in-plane polarisability. One-electron levels are Kohn–Sham eigenvalues above that method's valence band, aligned by the far atoms with no charge correction. They're among the ten bands on either side of the last filled one, less those that spread over the cell. Without spin or spin–orbit coupling each holds two electrons. HSE06's solid reservoirs have r²SCAN+rVV10's cells, which are scaled to its own minimum unless they hold layers, chains or molecules. In a limit that is rich in one of the host's elements, the monolayer sets the other's, and no further compound is considered. A method in which the monolayer is unstable against its elements has no such limits. Heights count from the bent sheet, and nearest atoms are in Å from the defect's middle, with z along the normal. Moments are Hirshfeld's. A small v is a vacancy.", "notes": ["The functionals differ over magnetic metals, and HSE06 suits them least, so formation energies from metallic Fe are less sure, though the levels don't rest on that. In HSE06, r²SCAN+rVV10 and rev-vdW-DF2 that metal has 2.9, 2.6 and 2.1 μB, and a cohesion of 3.3, 4.9 and 5.0 eV an atom.", "Fe_W(+1) has opposed moments in HSE06, which favours them, so it may be a broken-symmetry stand-in for the true spin state. Its largest moment is 3.2 μB there, and 2.6 in r²SCAN+rVV10.", "Fe_W(+1) ended with other moments in rev-vdW-DF2 than it started with.", "Fe_W(0) has opposed moments in HSE06, which favours them, so it may be a broken-symmetry stand-in for the true spin state. Its largest moment is 3.5 μB there, and 3.3 in r²SCAN+rVV10.", "Fe_W(0) ended with other moments in rev-vdW-DF2 than it started with.", "Fe_W(-1) has opposed moments in HSE06, which favours them, so it may be a broken-symmetry stand-in for the true spin state. Its largest moment is 3.6 μB there, and 3.3 in r²SCAN+rVV10.", "Fe_W(-2) has opposed moments in HSE06, which favours them, so it may be a broken-symmetry stand-in for the true spin state. Its largest moment is 3.6 μB there, and 3.4 in r²SCAN+rVV10.", "Fe_W(-2) ended with other moments in rev-vdW-DF2 than it started with.", "In HSE06 the level to the charge +2 lies well inside the valence band, and isn't listed."], "host_values": {"lattice_constants_Å": {"HSE06": [3.353], "r²SCAN+rVV10": [3.365], "rev-vdW-DF2": [3.37]}, "bonds_in_HSE06_Å": {"W–Se": [2.54]}, "band_gap_eV": {"HSE06": 1.79, "screened hybrid": 2.29, "r²SCAN+rVV10": 1.46, "rev-vdW-DF2": 1.37, "r²SCAN+rVV10 with spin–orbit coupling": 1.17}, "valence_band_from_the_vacuum_eV": {"HSE06": -5.56, "screened hybrid": -5.84, "r²SCAN+rVV10": -5.44, "rev-vdW-DF2": -5.41, "r²SCAN+rVV10 with spin–orbit coupling": -5.17}, "static_screening_length_in_r²SCAN+rVV10_Å": 45.5, "formation_energy_eV_per_formula_unit": {"HSE06": -1.91, "r²SCAN+rVV10": -1.59, "rev-vdW-DF2": -1.45}}, "formation_energy_when_neutral_eV": {"from bcc Fe and bcc W": {"HSE06": 2.41, "r²SCAN+rVV10": 2.47, "rev-vdW-DF2": 2.15}, "on the two limits": "They are lower bounds, since a guest's own compounds with the host's elements may form first, which can raise them by several eV.", "W-rich, with Fe from bcc Fe": {"HSE06": 2.41, "r²SCAN+rVV10": 2.47, "rev-vdW-DF2": 2.15}, "Se-rich, with Fe from bcc Fe": {"HSE06": 0.5, "r²SCAN+rVV10": 0.88, "rev-vdW-DF2": 0.7}}, "charge_with_the_Fermi_level_at_mid_gap": {"HSE06": "0", "screened hybrid": "0", "r²SCAN+rVV10": "0", "rev-vdW-DF2": "0"}, "charges_stable_within_the_gap": {"HSE06": [0, -1], "screened hybrid": [1, 0, -1]}, "charge_transition_levels": [{"transition": "(+1/0)", "from_the_vacuum_eV": {"HSE06": -5.63, "screened hybrid": -5.48, "r²SCAN+rVV10": -5.33, "rev-vdW-DF2": -5.18, "r²SCAN+rVV10 with spin–orbit coupling": -5.3}, "above_the_valence_band_eV": {"HSE06": -0.07, "screened hybrid": 0.37, "r²SCAN+rVV10": 0.11, "rev-vdW-DF2": 0.23, "r²SCAN+rVV10 with spin–orbit coupling": -0.14}, "below_the_conduction_band_eV": {"HSE06": 1.86, "screened hybrid": 1.92, "r²SCAN+rVV10": 1.34, "rev-vdW-DF2": 1.14, "r²SCAN+rVV10 with spin–orbit coupling": 1.3}}, {"transition": "(0/-1)", "from_the_vacuum_eV": {"HSE06": -4.35, "screened hybrid": -4.36, "r²SCAN+rVV10": -4.36, "rev-vdW-DF2": -3.91, "r²SCAN+rVV10 with spin–orbit coupling": -4.36}, "above_the_valence_band_eV": {"HSE06": 1.22, "screened hybrid": 1.49, "r²SCAN+rVV10": 1.08, "rev-vdW-DF2": 1.49, "r²SCAN+rVV10 with spin–orbit coupling": 0.81}, "below_the_conduction_band_eV": {"HSE06": 0.58, "screened hybrid": 0.8, "r²SCAN+rVV10": 0.38, "rev-vdW-DF2": -0.13, "r²SCAN+rVV10 with spin–orbit coupling": 0.35}}, {"transition": "(-1/-2)", "from_the_vacuum_eV": {"HSE06": -3.49, "screened hybrid": -3.49, "r²SCAN+rVV10": -3.5, "rev-vdW-DF2": -3.64, "r²SCAN+rVV10 with spin–orbit coupling": -3.48}, "above_the_valence_band_eV": {"HSE06": 2.08, "screened hybrid": 2.35, "r²SCAN+rVV10": 1.94, "rev-vdW-DF2": 1.77, "r²SCAN+rVV10 with spin–orbit coupling": 1.69}, "below_the_conduction_band_eV": {"HSE06": -0.28, "screened hybrid": -0.07, "r²SCAN+rVV10": -0.48, "rev-vdW-DF2": -0.4, "r²SCAN+rVV10 with spin–orbit coupling": -0.52}}], "agreement_of_the_methods": "HSE06, r²SCAN+rVV10 and rev-vdW-DF2 agree on the sign of the formation energy from the elements, and span 0.32 eV, or 13% of the largest. HSE06, screened hybrid, r²SCAN+rVV10 and rev-vdW-DF2 agree on its charge at mid-gap. From the vacuum, the 4 functionals' (+1/0) levels span 0.45 eV, or 25% of HSE06's gap. From the vacuum, the 4 functionals' (0/-1) levels span 0.45 eV, or 25% of HSE06's gap. From the vacuum, the 4 functionals' (-1/-2) levels span 0.15 eV, or 8% of HSE06's gap.", "states": [{"charge": 1, "method": "HSE06", "net_spin_μB": 1, "structure": "One Fe lies 0.05 Å sideways from a site of W, with 6 Se at 2.49 (×4) and 2.61 (×2) Å and 6 W at 3.40 (×4) and 3.46 (×2) Å.", "largest_moments_μB": ["Fe 3.18", "W -0.31", "W -0.31", "W -0.31", "W -0.31", "W -0.28", "W -0.28"], "Bader_charges_e": ["Fe +0.93"], "one_electron_levels_in_the_gap_eV": {"HSE06": ["0.58: up, empty, 80% on Se, 14% on Fe, 6% on W", "0.94: up, empty, 63% on W, 33% on Se", "1.00: up, empty, 63% on W, 33% on Se", "1.15: up, empty, 68% on W, 29% on Se", "1.60 (×2): down, empty, 66% on W, 18% on Fe, 16% on Se"], "r²SCAN+rVV10 with spin–orbit coupling": ["0.32: empty", "0.41: empty", "0.48: empty", "0.52: empty", "0.78: empty", "1.00: empty", "1.05: empty", "1.14: empty"]}, "charge_correction_eV": 0.7, "nearest_atoms": ["Fe 0.00 0.00 0.00", "Se 1.67 -0.94 -1.59", "Se 1.67 -0.94 1.59", "Se -1.67 -0.94 1.59", "Se -1.67 -0.94 -1.59", "Se 0.00 2.05 1.62", "Se 0.00 2.05 -1.62", "W -1.72 -2.92 0.00", "W 1.72 -2.92 0.00", "W -3.40 0.02 0.00", "W 3.40 0.03 0.00", "W -1.67 3.03 0.00", "W 1.68 3.03 0.00"], "next_states_found": [{"higher_by_eV": {"HSE06": 0.27}, "net_spin_μB": 3, "structure": "One Fe lies 0.18 Å sideways from a site of W, with 6 Se at 2.49 (×4) and 2.62 (×2) Å and 4 W at 3.26, 3.29 and 3.41 (×2) Å. Its moments are opposed (a broken-symmetry state), so this isn't a true gap between multiplets."}]}, {"charge": 0, "method": "HSE06", "net_spin_μB": 2, "structure": "One Fe lies on a site of W, with 6 Se at 2.58 Å and 6 W at 3.42 Å.", "largest_moments_μB": ["Fe 3.55", "W -0.34", "W -0.34", "W -0.34", "W -0.34", "W -0.34", "W -0.34"], "Bader_charges_e": ["Fe +1.06"], "one_electron_levels_in_the_gap_eV": {"HSE06": ["0.04 (×2): up, filled, 84% on Se, 9% on Fe, 7% on W", "1.15 (×2): up, empty, 63% on W, 33% on Se", "1.38: up, empty, 69% on W, 28% on Se", "1.65: down, empty, 83% on W, 17% on Se"], "r²SCAN+rVV10 with spin–orbit coupling": ["0.10 (×2): filled", "0.49: empty", "0.64: empty", "0.74: empty"]}, "nearest_atoms": ["Fe 0.00 0.00 0.00", "Se 0.00 2.00 1.63", "Se 0.00 2.00 -1.63", "Se 1.73 -1.00 1.63", "Se 1.73 -1.00 -1.63", "Se -1.73 -1.00 1.63", "Se -1.73 -1.00 -1.63", "W -3.42 -0.04 0.00", "W -1.74 -2.94 0.00", "W -1.68 2.98 0.00", "W 1.74 -2.94 0.00", "W 3.42 -0.04 0.00", "W 1.68 2.98 0.00"], "next_states_found": [{"higher_by_eV": {"HSE06": 0.26}, "net_spin_μB": 4, "structure": "One Fe lies 0.16 Å sideways from a site of W, with 6 Se at 2.53 (×2) and 2.61 (×4) Å and 4 W at 3.30 (×2) and 3.41 (×2) Å. Its moments are opposed (a broken-symmetry state), so this isn't a true gap between multiplets."}, {"higher_by_eV": {"HSE06": 0.44}, "net_spin_μB": 2, "structure": "One Fe lies 0.16 Å sideways from a site of W, with 6 Se at 2.46 (×2), 2.48 (×2) and 2.67 (×2) Å and 5 W at 3.29, 3.32, 3.36, 3.47 and 3.50 Å. Its moments are opposed (a broken-symmetry state), so this isn't a true gap between multiplets."}]}, {"charge": -1, "method": "HSE06", "net_spin_μB": 3, "structure": "One Fe lies 0.06 Å sideways from a site of W, with 6 Se at 2.57 Å and 6 W at 3.40 (×4) and 3.46 (×2) Å.", "largest_moments_μB": ["Fe 3.59", "W -0.37", "W -0.37", "W -0.28", "W -0.28", "Se 0.08", "Se 0.08"], "Bader_charges_e": ["Fe +1.08"], "one_electron_levels_in_the_gap_eV": {"HSE06": ["0.14: up, filled, 83% on Se, 10% on Fe, 7% on W", "0.25: up, filled, 84% on Se, 9% on Fe, 7% on W", "0.60: up, filled, 64% on W, 33% on Se", "1.34: up, empty, 61% on W, 35% on Se", "1.40: up, empty, 68% on W, 28% on Se", "0.12 (×2): down, filled, 64% on W, 29% on Se, 8% on Fe", "0.32: down, filled, 56% on W, 28% on Se, 16% on Fe"], "r²SCAN+rVV10 with spin–orbit coupling": ["0.02: filled", "0.15: filled", "0.23: filled", "0.28: filled", "0.41: filled", "0.75: empty", "0.81: empty"]}, "charge_correction_eV": 0.74, "nearest_atoms": ["Fe 0.00 0.00 0.00", "Se -1.70 -1.06 1.62", "Se -1.70 -1.06 -1.62", "Se 1.70 -1.06 1.62", "Se 1.70 -1.06 -1.62", "Se 0.00 1.99 1.64", "Se 0.00 1.99 -1.64", "W 1.67 2.94 0.00", "W -1.67 2.94 0.00", "W 3.40 -0.12 0.00", "W -3.40 -0.12 0.00", "W 1.67 -3.03 0.00", "W -1.67 -3.03 0.00"], "next_states_found": [{"higher_by_eV": {"HSE06": 0.25}, "net_spin_μB": 5, "structure": "One Fe lies 0.13 Å sideways from a site of W, with 6 Se at 2.52 (×2) and 2.61 (×4) Å and 4 W at 3.29, 3.35, 3.39 and 3.43 Å. Its moments are opposed (a broken-symmetry state), so this isn't a true gap between multiplets."}]}, {"charge": -2, "method": "HSE06", "net_spin_μB": 4, "structure": "One Fe lies on a site of W, with 6 Se at 2.57 Å and 6 W at 3.38 (×2) and 3.44 (×4) Å.", "largest_moments_μB": ["Fe 3.64", "W -0.32", "W -0.32", "W 0.13", "W 0.13", "Se 0.13", "Se 0.13"], "Bader_charges_e": ["Fe +1.10"], "one_electron_levels_in_the_gap_eV": {"HSE06": ["0.31: up, filled, 83% on Se, 10% on Fe, 7% on W", "0.42: up, filled, 84% on Se, 10% on Fe, 7% on W", "0.73: up, filled, 61% on W, 35% on Se", "0.81: up, filled, 64% on W, 32% on Se", "1.51: up, empty, 65% on W, 32% on Se", "0.26: down, filled, 59% on W, 30% on Se, 11% on Fe", "0.38: down, filled, 62% on W, 28% on Se, 11% on Fe", "0.55: down, filled, 52% on W, 29% on Se, 19% on Fe"], "r²SCAN+rVV10 with spin–orbit coupling": ["0.23: filled", "0.34: filled", "0.38: filled", "0.46: filled", "0.51: filled", "0.65: filled", "0.92: empty"]}, "charge_correction_eV": 2.93, "nearest_atoms": ["Fe 0.00 0.00 0.00", "Se 1.72 -0.99 1.61", "Se 1.72 -0.99 -1.61", "Se 0.06 2.00 -1.62", "Se 0.06 2.00 1.62", "Se -1.70 -1.05 1.62", "Se -1.70 -1.05 -1.62", "W -1.60 2.98 0.00", "W -3.38 -0.10 0.00", "W 3.44 0.00 0.00", "W 1.72 -2.98 0.00", "W 1.77 2.95 0.00", "W -1.67 -3.01 0.00"], "next_states_found": [{"higher_by_eV": {"HSE06": 0.23}, "net_spin_μB": 6, "structure": "One Fe lies 0.13 Å sideways from a site of W, with 6 Se at 2.50 (×2) and 2.62 (×4) Å and 4 W at 3.30 (×2) and 3.42 (×2) Å."}]}], "lowest_neutral_shapes_of_the_search": [{"method": "r²SCAN+rVV10, roughly, in the small cell", "above_the_lowest_eV": 0.0, "net_spin_μB": 2, "structure": "One Fe lies on a site of W, with 6 Se at 2.57 Å and 6 W at 3.41 Å."}, {"method": "r²SCAN+rVV10, roughly, in the small cell", "above_the_lowest_eV": 0.28, "net_spin_μB": 0, "structure": "One Fe lies 0.26 Å sideways from a site of W, with 6 Se at 2.36 (×2) and 2.46 (×4) Å and 4 W at 3.18 (×2) and 3.38 (×2) Å."}, {"method": "r²SCAN+rVV10, roughly, in the small cell", "above_the_lowest_eV": 0.45, "net_spin_μB": 4, "structure": "One Fe lies 0.28 Å sideways from a site of W, with 6 Se at 2.42 (×4) and 2.71 (×2) Å and 3 W at 3.14, 3.23 and 3.38 Å."}], "run_times": ["r²SCAN+rVV10 single point in our DFT code (48 atoms): 22 s on 4 vCPUs (AMD EPYC).", "r²SCAN+rVV10 rough relaxations of the search, up to eight in turn, in our DFT code, 21 runs (48 atoms): 63 to 1,955 s each on 4 vCPUs (AMD EPYC 9755).", "relaxations with a learned potential, and not DFT (48 atoms): 5 s on one shared H100.", "r²SCAN+rVV10 single point in our DFT code, 7 runs (108 atoms): 76 to 293 s each on 16 vCPUs (AMD EPYC, AMD EPYC 9755, Intel Xeon, Intel Xeon 6975P-C, Intel Xeon Platinum 8488C).", "r²SCAN+rVV10 relaxation in our DFT code, 16 runs (108 atoms): 254 to 399 s each on 16 vCPUs (AMD EPYC 9755, Intel Xeon 6975P-C).", "HSE06 single point in our DFT code (108 atoms): 14 s on one H200.", "HSE06 relaxation in our DFT code, 19 runs (108 atoms): 14 to 44 s each on one H100.", "HSE06 search for a lower electronic state in our DFT code, 5 runs (108 atoms): 54 to 85 s each on one H100.", "r²SCAN+rVV10 search for a lower electronic state in our DFT code, 5 runs (108 atoms): 704 to 1,206 s each on 16 vCPUs (AMD EPYC 9755).", "screened hybrid single point in our DFT code (108 atoms): 36 s on one H100.", "screened hybrid single point with a search for a lower electronic state in our DFT code, 5 runs (108 atoms): 145 to 181 s each on one H100.", "rev-vdW-DF2 single point in our DFT code (108 atoms): 33 s on 16 vCPUs (AMD EPYC).", "rev-vdW-DF2 relaxation with a search for a lower electronic state in our DFT code, 5 runs (108 atoms): 126 to 819 s each on 16 vCPUs (AMD EPYC 9755).", "r²SCAN+rVV10 spin–orbit single point in our DFT code (108 atoms): 15 s on one H100.", "r²SCAN+rVV10 spin–orbit single point with a search for a lower electronic state in our DFT code, 5 runs (108 atoms): 32 to 70 s each on one H100."]}